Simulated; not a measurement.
{"formula": "NaCaFeAmO6", "space_group": "F-43m", "property": "magnetic ground state among collinear orders", "method": {"name": "r²SCAN+U (U = 2.5 eV on Fe)", "program": "dft", "known_error": "On oxides and halides with a U in our tests, it told rightly whether a magnet has a net moment or is an antiferromagnet in 158 of 184, missed measured ordered moments by 0.3 μB on average, and gave an order to 10 of 11 that really have none."}, "notes": ["The moments are spins alone, and a site's is that within a sphere whose radius is about 0.4 of its atom's shortest bond.", "The values with spin–orbit coupling rest on a further run, with no atom moved and the spins started along c. All the others leave it out.", "Nearly all the compounds of Am from which the hull is built are copies of like elements' compounds, so a missing competing phase is likelier than usual.", "A partly filled 5f shell has several states in r²SCAN, and a calculation can end in one that is up to 0.1 eV per atom above the lowest, with another gap and another ranking of the magnetic orders. In our tests against measurement, r²SCAN bound trivalent americium too weakly, by about 0.8 eV for each Am atom, and tetravalent by 0.4. So it can make americium divalent where it really isn't.", "The moments on americium are the spins alone, without the orbital moment. In trivalent americium, the usual kind, the orbital moment cancels the spin, so americium may really have no moment.", "The fillings of the 5f orbitals in these states weren't compared, so some of the difference between them may not be a coupling of the spins.", "r²SCAN puts the filled 5f levels of americium too high and the empty ones too low, so the real gap may be much wider than r²SCAN's, as it was by 1.5 to 2 eV in our tests of three dioxides."], "caution": "Some of these results are doubtful; see the notes after them.", "values": {"magnetic_order": "ferromagnetic", "kind_of_order_is_decided_in_this_method": true, "net_moment_μB_per_formula_unit": 8.0, "magnetisation_T": 0.73, "site_moments_μB": {"Fe": 3.77, "Am": 3.48, "O": [0.04, -0.07]}, "with_spin_orbit": {"sizes_of_spin_moments_μB": {"Fe": 3.78, "Am": 3.26}, "net_spin_moment_μB_per_formula_unit": 7.86}, "without_it_on_the_same_k_points": {"sizes_of_spin_moments_μB": {"Fe": 3.77, "Am": 3.48}, "net_spin_moment_μB_per_formula_unit": 8.0}, "list_of_orders_from_another_structure_or_filling": [{"order": "parallel spins", "energy_meV_per_magnetic_atom": 0}, {"order": "spins opposed in none of the Am–Fe pairs at 3.99 Å and all at 4.03 Å", "energy_meV_per_magnetic_atom": 43}, {"order": "spins opposed in half of the Am–Fe pairs at 3.99 Å and none at 4.03 Å", "energy_meV_per_magnetic_atom": 114}, {"order": "spins opposed in half of the Am–Fe pairs at 3.99 Å and all at 4.03 Å", "energy_meV_per_magnetic_atom": 159}, {"order": "Am opposed to Fe (spins opposed in all of the Am–Fe pairs at 3.99 Å and all at 4.03 Å)", "energy_meV_per_magnetic_atom": 291}]}, "structure": {"cell": {"a": 8}, "sites": [["Na", "4a", 0, 0, 0], ["Ca", "4b", 0.5, 0.5, 0.5], ["Fe", "4c", 0.25, 0.25, 0.25], ["Am", "4d", 0.75, 0.75, 0.75], ["O", "24g", 0.0061, 0.25, 0.25]], "relaxed_in": "r²SCAN+U (U = 2.5 eV on Fe)", "starting_structure": "a guess, made by putting other elements into another crystal's structure, with its cell estimated from like compounds, by learned potentials and a fit to DFT's volumes"}, "ground_state": {"method": "r²SCAN+U", "program": "dft", "energy_above_hull_meV_per_atom": 136}, "notes_on_the_results": {"notes": ["A run with spin–orbit coupling can settle in several states, so it was started both afresh and from the saved density of a run without the coupling. The start from the density gives the values with the coupling, since it ended 40 meV per Am atom below the fresh start, which had a gap of 0.19 eV. These starts can't rule out a still lower state. Each run that read the density was on the DFT code, and its time includes a repeat of the run that saved it.", "By their coarse meshes of k-points, the list's energies can be several meV off.", "The runs in the list of orders had another structure, spin state or filling of the orbitals than the ground state, so their energies don't measure the coupling of its spins.", "The pairs that O bridges at over 140° are Am–O–Fe at 4.00 Å (180°).", "This is the lowest state found from 21 collinear starts. The list's distances and energies, per Fe or Am atom, are from rougher runs with fewer k-points, on one structure close to the final one. With the two compared states relaxed and with the full k-points, the best other state (spins opposed in 1/4 of the pairs at 3.99 Å and none at 4.03 Å) lies 23 meV per Fe or Am atom higher. The list leaves out further states, from +251 up.", "Parallel spins gain 52 meV per Fe or Am atom on leaving the crystal's symmetry, under which the electrons share a degenerate level's orbitals equally. That comes from filling some of those orbitals rather than others, together with the distortion, and mostly from the filling if the atoms hardly move.", "A distortion to a lower symmetry strains the crystal by up to 0.7% and shifts atoms by up to 0.04 Å, which is averaged out in the structure that is given. Before that averaging, Am has 6 O (4 at 2.02 and 2 at 2.11 Å); Fe has 6 O (2 at 1.92 and 4 at 1.96 Å).", "The electrons with a U may settle in several states, and this is the lowest that a search found in this cell."]}}